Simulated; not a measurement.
{"material": "A free film of polar orthorhombic (Pca2₁) HfO2 with (111) faces, 5 layers of cations thick, at its crystal's own lattice, with 4 × (O added as a peroxide) on each face of the cell", "series": ["A free film of polar orthorhombic (Pca2₁) HfO2 with (111) faces, 5 layers of cations thick, at its crystal's own lattice, with both faces ended alike. What changes is the ending.", "A free film of HfO2 with faces that come from the fluorite cube's {111}, 5 layers of cations thick, at its crystal's own lattice, with 4 × (O added as a peroxide) on each face of the cell. What changes is the phase and its face.", "A free film of polar orthorhombic (Pca2₁) HfO2 with (111) faces, 5 layers of cations thick, at its crystal's own lattice, with n × (O added as a peroxide) on each face of the cell. What changes is the number n.", "A free film of a compound in the phase polar orthorhombic (Pca2₁) with (111) faces, 5 layers of cations thick, at its crystal's own lattice, with 4 × (O added as a peroxide) on each face of the cell. What changes is the compound."], "method": "Plane-wave PAW DFT in VASP 6.6.1, with static nuclei and a 600 eV cutoff, on a neutral periodic film of Hf20O48 with 14 Å of vacuum and a dipole correction. It was cut from the crystal's r²SCAN+rVV10 structure (indexed on a cell of 5.225, 5.015 and 5.038 Å at 90.0°, 90.0° and 90.0°), with a face of 7.108 × 7.242 Å at 60.8°. Energies are on a 1×2 k-mesh that is shifted off Γ. There is no vibrational energy, substrate or electrode. The learned potential PET-MAD, with an electrostatic term of ours, relaxed 1382 arrangements of a face on 1 cut of the crystal, with the inside held, and then 46 whole films. It also relaxed 8 starts made from the forms that like films take at another thickness or strain, in a smaller cell or in a like compound. With steps from PET-MAD, r²SCAN+rVV10 relaxed 4 structures, and this is the lowest that keeps the phase. The others ended +0.05, +0.06 and +0.69 eV from it. No larger cell was searched, and no other phase unless this film or a like one fell into it. Every atom was free, with no symmetry. The other functionals' values are single points on that structure and on its crystal's. By our own marks, a film keeps its phase if at most a twentieth of its middle layers' bonds break, as few are new, and as vectors they lie within 0.35 Å of the crystal's on average. A bond that moves by over 1.2 Å counts as broken.", "known_errors": ["We have no measured energy for this sort of ending.", "The crystals' ionisation energies in HSE06, one-shot or self-consistent, against 9 from photoemission on oxides and GaN: 7% off on average (our mark is 10%), and 3 are too large in size; the changes between them are 71% off (mark 50%), and 24 of 27 go the right way. This missed our marks.", "A search with twice the effort, from another seed, found a lower form, by over 0.02 J/m², in 3 of 34 films with an ending or moved ions that keep their phase. The largest gain was 0.09 J/m², or 8% of their mean surface energy.", "The records give the forms so found, but a film with no such start may have missed as much.", "In PBEsol, Quantum ESPRESSO's energies for each area differ from VASP's by 1.1% on average, in 82 of our bare films.", "On average over the 348 of our bare HfO2 films that had both, one-shot HSE06 differs from self-consistent HSE06 by 0.3% in the energy for each area, +0.05 eV (+0.6%) in the ionisation energy and +0.13 eV (+2.5%) in the gap.", "Another code, our DFT code, with its own PAW files, puts the polar, antipolar and tetragonal crystals' r²SCAN+rVV10 energies over the monoclinic's within 2.1 meV per cation of VASP's, and within 3.5%."], "doubts": ["Some of these results are doubtful; see the notes after them."], "thickness_at_the_crystal's_density_nm": 1.47, "r²SCAN+rVV10_phase": "Of the 53 bonds that its middle has as cut, it has broken 0, and it has made 0 new. As vectors they lie 0.06 Å from the crystal's. The coordination there is 6.8. So it keeps its phase.", "energies": {"about": "The film's energy over that of its crystal and the gases, for the area of its two faces, so it's their mean. The cell takes up 4 O2, as free molecules at 0 K.", "excess_energy_J_per_m2": {"r²SCAN+rVV10": 2.41, "r²SCAN": 2.299, "PBEsol": 1.948, "LDA": 1.767, "spread_as_percent_of_the_main_value": 27}, "the_compound's_usual_phase": "monoclinic (P2₁/c)", "the_film's_energy_over_that_phase's_crystal_and_the_gases_meV_per_cation": {"r²SCAN+rVV10": 720.4, "r²SCAN": 706.3, "PBEsol": 606.1, "LDA": 543.8}, "its_own_crystal's_part_of_that_meV_per_cation": {"r²SCAN+rVV10": 44.8, "r²SCAN": 61.7, "PBEsol": 60.0, "LDA": 48.6}, "coverage": "8.91 × (O added as a peroxide) per nm²", "energy_of_the_change_from_the_bare_film_eV": {"for": "each (O added as a peroxide)", "r²SCAN+rVV10": 0.453, "r²SCAN": 0.559, "PBEsol": 0.369, "LDA": 0.069, "methods_agree_on_the_sign": "yes"}}, "r²SCAN+rVV10_stress": {"about": "The film's stress beyond its crystal's, as the mean of its two faces. It's positive where a face would shrink, and x is along the cell's first axis.", "excess_stress_N_per_m": {"xx": 0.92, "yy": -0.36, "xy": -0.03}}, "r²SCAN+rVV10_polarisation": {"the_crystal's_bound_charge_by_formal_charges": "0.91 e on each face of the cell (33 μC/cm²), positive on the bottom", "cations'_mean_shift_against_the_anions_along_x_y_and_the_normal_A": {"in_the_crystal": [0.204, -0.114, -0.168], "in_the_film's_middle": [0.202, -0.123, -0.202]}, "about_that_shift": "The film's is the crystal's, plus the mean change in each middle cation's offset from the centre of the 8 anions that are its nearest in the unstrained crystal. ", "that_shift_in_the_middle_along_the_crystal's_as_percent_of_it": 108}, "levels_eV": {"the_top's_vacuum_over_the_bottom's": {"r²SCAN+rVV10": -0.59, "r²SCAN": -0.58, "PBEsol": -0.48, "LDA": -0.47}, "a_triplet's_energy_over_this_state_in_r²SCAN+rVV10": "about -0.7. "}, "r²SCAN+rVV10_structure": {"about": "Coordinations are Hoppe's effective ones, with their weighted bond lengths. An anion's charge is Bader's, with its hydrogens'. A face's anions are those down to 1.2 Å under its outer layer of cations.", "space_group_within_0.05_A": "P1", "its_cut_leaves_two_like_faces": false, "the_crystal": {"coordination": 6.8, "bond_A": 2.131, "bader_charge_e": 2.67, "anions": ["4 O on 3 cations at 2.10 Å, -1.32 e", "4 O on 4 cations at 2.17 Å, -1.34 e"]}, "layers_of_cations_from_the_top": {"coordination": [6.9, 6.6, 6.8, 6.8, 7.0], "bond_A": [2.126, 2.124, 2.13, 2.14, 2.124], "bader_charge_e": [2.63, 2.66, 2.66, 2.66, 2.62]}, "spacings_between_them_A": [3.197, 2.933, 2.927, 2.985], "their_changes_from_the_crystal's_percent": [8.8, -0.2, -0.4, 1.6], "each_face's_anions_and_any_foreign_ones_inside": {"top": ["2 O on 3 cations at 2.11 Å, -1.30 e", "2 O on 4 cations at 2.18 Å, -1.34 e", "3 O of a peroxide on 1 cation at 2.10 Å, -0.36 e", "3 O of a peroxide on 2 cations at 2.16 Å, -0.70 e", "2 O of a peroxide on 3 cations at 2.27 Å, -0.74 e"], "bottom": ["1 O on 2 cations at 2.01 Å, -1.06 e", "2 O on 3 cations at 2.10 Å, -1.27 e", "1 O on 4 cations at 2.16 Å, -1.34 e", "1 O of a peroxide on 1 cation at 2.06 Å, -0.48 e", "3 O of a peroxide on 2 cations at 2.20 Å, -0.58 e", "2 O of a peroxide on 3 cations at 2.20 Å, -0.77 e"]}, "cell_A": [[7.108, 0.0, 0.0], [3.538, 6.319, 0.0], [0.0, 0.0, 30.6]], "fractional_positions": {"O": "0.8444 0.6004 0.7705; 0.0033 0.4059 0.7654; 0.1438 0.9671 0.7248; 0.2182 0.5514 0.7137; 0.7384 0.9123 0.7055; 0.3503 0.8461 0.7036; 0.7641 0.3661 0.7013; 0.1710 0.2787 0.6737; 0.1200 0.6736 0.6723; 0.6634 0.6815 0.6542; 0.5662 0.2375 0.6486; 0.1130 0.1500 0.6447; 0.9290 0.9454 0.6164; 0.3999 0.6379 0.6071; 0.4699 0.9999 0.5992; 0.9833 0.5405 0.5965; 0.8030 0.3326 0.5807; 0.3378 0.3579 0.5585; 0.7917 0.8616 0.5468; 0.1763 0.9497 0.5458; 0.5894 0.6297 0.5195; 0.0579 0.3346 0.5097; 0.6543 0.2225 0.5067; 0.1359 0.6727 0.5019; 0.4635 0.0194 0.4876; 0.9940 0.0426 0.4615; 0.4593 0.5344 0.4516; 0.8263 0.6371 0.4482; 0.2466 0.3102 0.4221; 0.7015 0.0341 0.4169; 0.3236 0.9050 0.4126; 0.7976 0.3594 0.4048; 0.1214 0.7013 0.3969; 0.6498 0.7317 0.3614; 0.1116 0.2091 0.3540; 0.4944 0.3251 0.3511; 0.8687 0.9732 0.3347; 0.3187 0.7572 0.3278; 0.0220 0.5615 0.3175; 0.4339 0.0702 0.3043; 0.7390 0.4235 0.2984; 0.9953 0.0754 0.2678; 0.3736 0.4398 0.2663; 0.7835 0.8589 0.2568; 0.7993 0.4724 0.2547; 0.3595 0.7766 0.2454; 0.2043 0.4395 0.2417; 0.6481 0.0425 0.2295", "Hf": "0.9107 0.5633 0.7029; 0.9064 0.0509 0.6790; 0.4667 0.5439 0.6703; 0.4739 0.0104 0.6663; 0.6664 0.6679 0.5805; 0.6566 0.1566 0.5759; 0.1361 0.2245 0.5732; 0.1294 0.7011 0.5710; 0.3289 0.3494 0.4835; 0.3159 0.8414 0.4816; 0.8041 0.8955 0.4781; 0.7934 0.3847 0.4740; 0.9917 0.0272 0.3896; 0.4622 0.5832 0.3839; 0.9732 0.5269 0.3838; 0.4578 0.0710 0.3773; 0.6685 0.1711 0.2883; 0.1028 0.2757 0.2879; 0.5718 0.7540 0.2872; 0.1194 0.7570 0.2810"}}, "notes_on_the_results": {"doubts": ["The relaxation of the film didn't fully settle, and a force of 0.02 eV/Å is left.", "The gap of the film is closed in r²SCAN+rVV10, so electrons may have moved between its faces or into empty states. Its k-mesh is then too coarse, so its energies and the vacuum's step are unsure, and no band edge is given.", "A triplet of the film lies 0.65 eV lower in r²SCAN+rVV10. The values are those without spin.", "By formal charges, the crystal's polarisation and any moved ions leave over 11 μC/cm² on each face. So its energy and stress include those of the field and the changed polarisation throughout it, and aren't its faces' own."]}, "run_times": ["a crystal's r²SCAN+rVV10 relaxation in VASP, with steps from PET-MAD (12 atoms): 430 s on 8 vCPUs (AMD EPYC).", "a search of the faces with the learned potential PET-MAD, 5 runs (60 to 68 atoms): 342 to 819 s each on 16 vCPUs (AMD EPYC, Intel Xeon).", "a film's r²SCAN+rVV10 relaxation in VASP, with steps from PET-MAD, 11 runs (60 to 68 atoms): 754 to 10,801 s each on 16 vCPUs (AMD EPYC, Intel Xeon).", "relaxations with the learned potential PET-MAD, 4 runs (60 to 68 atoms): 45 to 115 s each on 8 vCPUs (AMD EPYC, Intel Xeon).", "a film's single points in VASP, in r²SCAN+rVV10, r²SCAN, PBEsol and the LDA, with Bader's charges by critic2, 2 runs (60 to 68 atoms): 958 to 4,167 s each on 16 vCPUs (AMD EPYC, Intel Xeon).", "a film's r²SCAN+rVV10 single point in VASP, as a triplet (68 atoms): 2,050 s on 16 vCPUs (AMD EPYC).", "a crystal's single points in VASP, in r²SCAN+rVV10, r²SCAN, PBEsol and the LDA, with Bader's charges by critic2, 2 runs (12 atoms): 207 to 257 s each on 8 vCPUs (AMD EPYC).", "a crystal's r²SCAN+rVV10 relaxation in VASP, with steps from PET-MAD (12 atoms): 473 s on 16 vCPUs (AMD EPYC).", "a crystal's single points in VASP, in r²SCAN+rVV10, r²SCAN, PBEsol and the LDA, with Bader's charges by critic2 (12 atoms): 176 s on 16 vCPUs (AMD EPYC).", "a film's one-shot HSE06 single point in VASP, after one in r²SCAN+rVV10 (60 atoms): 1,053 s on 16 vCPUs (AMD EPYC).", "a crystal's one-shot HSE06 single point in VASP, after one in r²SCAN+rVV10, 3 runs (12 atoms): 124 to 188 s each on 8 vCPUs (AMD EPYC).", "a molecule's r²SCAN+rVV10 relaxation in VASP, with steps from PET-MAD, and its single points in the other functionals (2 atoms): 832 s on 16 vCPUs (AMD EPYC)."]}